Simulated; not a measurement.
{"formula": "CmCl3", "space_group": "P6_3/m", "property": "magnetic ordering temperature, exchange couplings and magnons", "method": {"name": "r²SCAN fit to collinear orders' energies, with a classical Monte Carlo", "program": "The DFT code and UppASD 6.0.2", "known_error": "Our tests had too few crystals with such spins to give its error."}, "notes": ["These values belong to the calculated collinear order, which may well not be the real one, and another order would have others.", "The couplings are from the energies of collinear orders, with the relaxed crystal held. 14 runs were made, in cells of up to 32 atoms. The k-meshes have 12 to 54 points.", "The Curie–Weiss temperature is much rougher than an ordering temperature, and can have the wrong sign where couplings compete.", "With the same couplings, quantum spins S would have mean-field and Curie–Weiss temperatures (S + 1)/S times as large as these classical ones.", "The remaining notes are on the crystal's structure and ground state.", "Nearly all the compounds of Cm from which the hull is built are copies of like elements' compounds, so a missing competing phase is likelier than usual.", "The gap of a halide in r²SCAN is typically 25 to 35% too narrow, by our tests.", "With spin–orbit coupling a gap in r²SCAN is usually too narrow, so it needn't be nearer the real one than the gap without.", "r²SCAN can choose the wrong magnetic order, or give one to a crystal that really has none."], "caution": "Some of these results are doubtful; see the notes after them.", "structure": {"cell": {"a": 7.446, "c": 4.196}, "sites": [["Cm", "2c", "1/3", "2/3", 0.25], ["Cl", "6h", 0.3902, 0.0869, 0.25]], "relaxed_in": "r²SCAN", "starting_structure": "a measured one from the Crystallography Open Database"}, "values": {"neel_temperature_K": null}, "ground_state": {"method": "r²SCAN", "program": "dft", "energy_above_hull_meV_per_atom": 0, "magnetic_order": "antiferromagnetic"}, "notes_on_the_results": {"notes": ["Because of the f moments of Cm, none of the figures below is given as a value.", "They are fitted to E = −Σ J e·e over pairs of unit vectors, so a positive J favours parallel spins. There are 5 couplings, out to 8.4 Å, which take in those of longer bonds. Of the couplings, 1 is too small to tell from none, and taken as none. The fit misses the energies by 0.01 meV per spin, where those energies span 3.7 meV per spin. The spins are Cm 7.0 μB, by the orders' net moments. Spin–orbit coupling is left out, and the functional describes the f moments of Cm badly, so what follows may be far from the truth.", "The chief couplings in meV, each with the first atom's number of such neighbours and how their spins lie: Cm–Cm −1.13 (2 at 4.20 Å, opposed), +0.48 (6 at 4.78 Å, half opposed), −0.01 (6 at 7.45 Å, parallel), −0.01 (2 at 8.39 Å, parallel).", "All of one atom's couplings add up to: Cm +2.19 meV. In such a sum each counts as positive where it favours this order. In the model, parallel spins lie 0.81 meV per spin above this order, with the structure held.", "Cooled in UppASD, the model ends in a spiral or canted state, 0.24 meV per spin below this order. That gain is 17.7% of the cooled state's energy. In that state the Cm–Cm pairs at 4.78 Å that are opposed in this order have a mean cosine of +0.31, and the Cm–Cm pairs at 4.78 Å that are parallel in this order have a mean cosine of +0.31.", "In a classical Monte Carlo (UppASD) the cooled state orders at 3.8 K, against 10 K in mean field. That state isn't the collinear order that was calculated. The Curie–Weiss temperature is +2.2 K."]}, "run_times": {"this_property": ["r²SCAN single point, 8 runs (spin-polarised): from 13 s (8 atoms, 54 k-points) to 37 s (16 atoms, 24 k-points) on 4 vCPUs (AMD EPYC), summing to 3.1 min.", "r²SCAN single point, 6 runs (spin-polarised): from 13 s (16 atoms, 24 k-points) to 40 s (32 atoms, 12 k-points) on 16 vCPUs (AMD EPYC), summing to 3.0 min.", "UppASD, classical Heisenberg Monte Carlo temperature scan with the model's ground state (4 spins and 32 couplings per cell, supercells of some thousands of spins): 27 s on 16 vCPUs (AMD EPYC).", "Together these used 67 vCPU-minutes."]}}